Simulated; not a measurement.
{"formula": "SrGa2Sb2O7", "space_group": "R32", "property": "surface energy and band edges", "of": {"face": "(1 0 -1 4)", "termination": "O, with Ga at 0.20 Å, O at 0.37 Å and SbO at 0.90 Å beneath it as cut"}, "method": {"name": "r²SCAN on a slab, with HSE06 for the band edges that are marked so", "program": "dft", "known_error": "In our tests on ten faces, ionisation energies were on average 0.4 eV off in HSE06 and 0.8 in r²SCAN, and up to 1.1 and 1.7 too low (MgO), and seven faces' affinities 0.3 and 0.4 eV off on average, and up to 0.9 and 1.2; the surface energy is untested."}, "notes": ["The band edges are the crystal's own, and leave out the face's states in the gap.", "The cut breaks 3.6 Ga–O (1.85 Å) and 3.6 Sr–O (2.58 Å) bonds per nm², for the two new faces together.", "The slab is bare and stoichiometric. A learned potential (PET-OMat) chose its cut and starting positions, from which r²SCAN relaxed it, with its middle held. A reconstruction may have been missed.", "The values leave out spin–orbit coupling.", "The remaining notes are on the crystal's structure and ground state.", "The gap in r²SCAN is typically 20 to 30% too narrow, by our tests."], "values": {"surface_energy_J_per_m2": 0.79, "ionisation_energy_eV": 6.18, "electron_affinity_eV": 2.56, "ionisation_energy_hse06_eV": 6.64, "electron_affinity_hse06_eV": 2.31, "gap_at_face_eV": 2.82, "filled_surface_states_above_valence_top_eV": 0.49, "empty_surface_states_below_conduction_bottom_eV": 0.32, "tensile_surface_stress_averaged_over_directions_N_per_m": -0.3, "outer_atoms_move_out_from_slab_middle_A": {"O": -0.15}}, "structure": {"cell": {"a": 5.422, "c": 23.914}, "sites": [["Sr", "3a", 0, 0, 0], ["Ga", "6c", 0, 0, 0.4249], ["Sb", "6c", 0, 0, 0.2232], ["O", "3b", 0, 0, 0.5], ["O", "18f", 0.0102, 0.6267, 0.9343]], "relaxed_in": "r²SCAN", "starting_structure": "a calculated one, made by putting other elements into a structure from the Materials Project or the Crystallography Open Database and relaxing it with the learned potential PET-OMat", "slab": {"atoms": 60, "thickness_A": 18.5, "surface_cell": {"a": 5.42, "b": 10.14, "gamma": 90.0}}}, "ground_state": {"method": "r²SCAN", "program": "dft", "energy_above_hull_meV_per_atom": 32, "magnetic_order": "none"}, "run_times": {"this_property": ["The learned potential PET-OMat, first guess at the structure, which DFT may not use (12 atoms): 10 s on 4 vCPUs (Intel Xeon).", "The learned potential PET-OMat, screening and relaxations of candidate slabs, 3 runs (at most 128 atoms): from 94 s (1 face) to 9.8 min (13 faces) on 16 vCPUs, summing to 13 min.", "r²SCAN relaxation in a fixed cell, 7 runs (6 k-points, cell with vacuum): from 20 s (60 atoms, 6 steps) to 41 s (72 atoms, 7 steps) on 16 vCPUs, summing to 3.5 min.", "r²SCAN relaxation in a fixed cell, 2 runs (6 k-points, cell with vacuum): 55 s (48 atoms, 6 steps) and 93 s (36 atoms, 9 steps) on 4 vCPUs.", "r²SCAN single point, 8 runs: from 12 s (12 atoms, 56 k-points) to 1.8 min (36 atoms, 12 k-points, cell with vacuum) on 4 vCPUs, summing to 5.2 min.", "r²SCAN single point, 9 runs (cell with vacuum): from 14 s (48 atoms, 6 k-points) to 42 s (72 atoms, 12 k-points) on 16 vCPUs (AMD EPYC), summing to 3.9 min.", "r²SCAN single point with band energies, 4 runs (cell with vacuum): from 64 s (60 atoms, 8 k-points, bands at 18 k-points) to 91 s (72 atoms, 12 k-points, bands at 18 k-points) on 16 vCPUs (AMD EPYC), summing to 4.9 min.", "r²SCAN single point with band energies, 2 runs (12 atoms, bands at 1 k-point): 7 s (36 k-points) and 8 s (32 k-points) on 4 vCPUs (AMD EPYC).", "HSE06 single point with band energies (12 atoms, 36 k-points, bands at 2 k-points): 23 s on 16 vCPUs (AMD EPYC).", "HSE06 single point, 4 runs (6 k-points, cell with vacuum): from 66 s (36 atoms) to 99 s (48 atoms) on 16 vCPUs (AMD EPYC), summing to 5.5 min.", "Together these used 8.9 vCPU-hours.", "These runs were for 5 cuts of its faces together."]}}